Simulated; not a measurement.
{"formula": "HfPd14Cu", "space_group": "P4/mmm", "property": "plasma frequency and Fermi velocity", "method": {"name": "r²SCAN", "program": "The DFT code and BoltzTraP2 26.3.1", "known_error": "In our tests on 28 metals, its plasma frequencies missed the measured ones by 13% in the median and were mostly too high, most of all in the magnets Fe and FeSn, at 1.7 and 2.6 times the measured."}, "notes": ["The sums over the Fermi surface are at 300 K, without spin–orbit coupling. The plasma frequency is Drude's, unscreened. All electrons are taken to have one mean free path λ, which isn't calculated. Correlations that make electrons heavier are left out."], "caution": "Some of these results are doubtful; see the notes after them.", "structure": {"cell": {"a": 5.545, "c": 7.804}, "sites": [["Hf", "1a", 0, 0, 0], ["Pd", "1b", 0, 0, 0.5], ["Pd", "1d", 0.5, 0.5, 0.5], ["Pd", "2e", 0, 0.5, 0.5], ["Pd", "2f", 0, 0.5, 0], ["Pd", "8r", 0.2509, 0.2509, 0.2458], ["Cu", "1c", 0.5, 0.5, 0]], "relaxed_in": "r²SCAN", "starting_structure": "a calculated one from the Alexandria database"}, "values": {"plasma_frequency_eV": 4.47, "rms_fermi_velocity_1e5_m_per_s": 3.54, "resistivity_times_mean_free_path_1e-16_ohm_m2": 10.4, "lowest_plasma_frequency_eV": 3.89, "highest_plasma_frequency_eV": 4.74, "resistivity_times_mean_free_path_along_best_axis_1e-16_ohm_m2": 9.64, "resistivity_times_mean_free_path_along_worst_axis_1e-16_ohm_m2": 12.5}, "ground_state": {"method": "r²SCAN", "program": "dft", "energy_above_hull_meV_per_atom": 20, "magnetic_order": "none"}, "notes_on_the_results": {"notes": ["The plasma frequency is 4.74 eV in the ab plane and 3.89 along c, with a root mean square of 4.47. On their own k-mesh, these sums have 0.91 states per eV and atom at the Fermi level.", "The resistivity times λ is 9.64 × 10⁻¹⁶ Ω m² in the ab plane and 12.5 along c, with a harmonic mean of 10.4.", "A check of the slopes at some points suggests that the interpolation makes the plasma frequency about 5% too low."]}, "run_times": {"this_property": ["r²SCAN single point with band energies, 41 runs (16 atoms, 245 k-points): from 13 s (bands at 40 k-points) to 67 s (bands at 320 k-points) on 16 vCPUs, summing to 27 min.", "BoltzTraP2, band interpolation and Boltzmann transport, 5 runs (16 atoms, 18 bands): from 8 s (40 irreducible k-points) to 22 s (1,404 irreducible k-points) on 4 vCPUs (Intel Xeon), summing to 65 s.", "BoltzTraP2, band interpolation and Boltzmann transport, 2 runs (16 atoms, 18 bands): 69 s (3,672 irreducible k-points) and 9.6 min (10,115 irreducible k-points) on 32 vCPUs (Intel Xeon).", "Together these used 13 vCPU-hours."]}}